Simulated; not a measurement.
{"formula": "Ru4AuAl5", "space_group": "P4/mmm", "property": "Mössbauer parameters", "of": {"nucleus": "99Ru"}, "method": {"name": "r²SCAN", "program": "dft", "known_error": "In our tests its isomer shifts missed 11 measured ones by 0.06 mm/s on average, of a range of 1.9."}, "notes": ["The parameters are for atoms at rest. Velocities are for the γ ray of 89.4 keV. The coupling is eQVzz, for the excited level's tabulated quadrupole moment Q of +231 mb (Stone, IAEA, INDC(NDS)-0833, 2021). A site's number counts its element's sites in the structure's order.", "The isomer shift is against Ru metal, from the density at the nucleus by a straight line that is fitted to the measured shifts of 11 sites. Four of those are complex ions, which we calculated in salts of our own choice. We haven't compared this nucleus's calculated couplings with measured ones.", "Spin–orbit coupling is left out, which can move the gradients at and beside Au. In our tests it moved some heavy elements' by next to nothing, and Bi's in Bi₂Se₃ by over half."], "structure": {"cell": {"a": 3.04, "c": 14.864}, "sites": [["Ru", "2g", 0, 0, 0.2009], ["Ru", "2g", 0, 0, 0.4008], ["Au", "1a", 0, 0, 0], ["Al", "1d", 0.5, 0.5, 0.5], ["Al", "2h", 0.5, 0.5, 0.1161], ["Al", "2h", 0.5, 0.5, 0.3044]], "relaxed_in": "r²SCAN", "starting_structure": "a calculated one from the Alexandria database"}, "values": {"sites": {"Ru1": {"isomer_shift_mm_per_s": -0.43, "quadrupole_coupling_mm_per_s": 0.35, "Vzz_1e21_V_per_m2": 4.53, "asymmetry": 0, "Vzz_axis": "along c"}, "Ru2": {"isomer_shift_mm_per_s": -0.42, "quadrupole_coupling_mm_per_s": -0.13, "Vzz_1e21_V_per_m2": -1.73, "asymmetry": 0, "Vzz_axis": "along c"}}, "mean_isomer_shift_mm_per_s": -0.43}, "ground_state": {"method": "r²SCAN", "program": "dft", "energy_above_hull_meV_per_atom": 39, "magnetic_order": "none"}, "notes_on_the_results": {"notes": ["At Ru1, a coarser mesh of k-points changes the quadrupole coupling by 0.02 mm/s.", "At Ru2, a coarser mesh of k-points changes the quadrupole coupling by 0.03 mm/s.", "By Löwdin's projections, Ru1's d orbitals hold 7.70 electrons, and dxy + dx²−y² − (dxz + dyz)/2 − dz² is 0.00, with z along the axis of Vzz; Ru2's d orbitals hold 7.61 electrons, and dxy + dx²−y² − (dxz + dyz)/2 − dz² is 0.00, with z along the axis of Vzz. These counts move charge from anions to cations, so they compare only between sites with like neighbours, and to about 0.03 electron. A positive imbalance makes Vzz more positive, but uneven p orbitals, which aren't counted, often outweigh it."]}, "run_times": {"this_property": ["r²SCAN single point with electric field gradients (10 atoms, 2,888 k-points): 12 s on 16 vCPUs (AMD EPYC).", "r²SCAN single point with electric field gradients (10 atoms, 1,350 k-points): 24 s on 4 vCPUs (AMD EPYC).", "r²SCAN single point (10 atoms, 676 k-points): 19 s on 4 vCPUs (AMD EPYC).", "Together these used 6.1 vCPU-minutes."]}}